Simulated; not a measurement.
{"formula": "Zr2NbRu3", "space_group": "Cmmm", "property": "relaxed structure and formation energy", "method": {"name": "r²SCAN", "program": "dft", "known_error": "On alloys and other crystals with few anions or none in our tests, it missed measured formation enthalpies by 0.05 eV per atom and volumes by 1.5% on average. Its competing phases and elements may have used any of our builds. Put on one zero, their energies agreed within 0.13 meV per atom in nine of ten, but about one magnetic run in fifty ended in another state."}, "notes": ["A learned potential took the relaxation's first steps, and DFT finished it. No distortion of lower symmetry was looked for, except any that an order of spins or orbitals brings, so the crystal may be unstable against one.", "The hull is built from a list of measured and predicted phases of these elements, in the same method. Most of those were relaxed by a learned potential and then loosely by DFT, which in a few left the potential's cell as it was.", "In our tests the cohesive energies of 22 transition metals missed by 0.4 eV per atom on average, and a compound carries its elements' errors in proportion.", "The states at the Fermi level are averaged over about 0.1 eV.", "A label such as Ru1 counts that element's sites, in the structure's order.", "The formation energy is relative to ω-Zr (lower in r²SCAN than its usual form), bcc Nb and hcp Ru.", "Our list of phases has no other structure of this formula, so none was compared."], "structure": {"cell": {"a": 4.568, "b": 13.665, "c": 3.22}, "sites": [["Zr", "4i", 0, 0.335, 0], ["Nb", "2a", 0, 0, 0], ["Ru", "2c", 0.5, 0, 0.5], ["Ru", "4j", 0, 0.1626, 0.5]], "relaxed_in": "r²SCAN", "before_relaxation": {"source": "a calculated one from the Alexandria database", "space_group": "Cmmm", "cell": {"a": 4.608, "b": 13.787, "c": 3.223}, "sites": [["Zr", "4i", 0, 0.3348, 0], ["Nb", "2a", 0, 0, 0], ["Ru", "2c", 0.5, 0, 0.5], ["Ru", "4j", 0, 0.1625, 0.5]]}}, "values": {"formation_energy_eV_per_atom": -0.545, "energy_above_hull_meV_per_atom": 38, "cohesive_energy_eV_per_atom": 6.66, "band_gap_eV": 0.0, "states_at_fermi_level_per_eV_per_atom": 0.61, "unenhanced_sommerfeld_coefficient_mJ_per_K2_per_mol_of_atoms": 1.44, "density_g_per_cm3": 9.56, "volume_Å3_per_atom": 16.75, "magnetic_order": "none", "dimensions_of_bonding": 3, "is_polar": false, "nearest_neighbours_Å": {"Nb–Ru": 2.74, "Zr–Ru": 2.77}, "neighbours": {"Zr": "8 Ru (2 at 2.77, 4 at 2.79 and 2 at 2.85 Å), 2 Nb at 3.21 Å and 4 Zr (2 at 3.22 and 2 at 3.26 Å)", "Nb": "8 Ru (4 at 2.74 and 4 at 2.79 Å), 4 Zr at 3.21 Å and 2 Nb at 3.22 Å", "Ru1": "4 Zr at 2.77 Å, 4 Nb at 2.79 Å and 6 Ru (4 at 3.19 and 2 at 3.22 Å)", "Ru2": "2 Nb at 2.74 Å, 6 Zr (4 at 2.79 and 2 at 2.85 Å) and 6 Ru (2 at 3.19, 2 at 3.22 and 2 at 3.31 Å)"}, "lowest_mixture_of_other_formulas": [{"formula": "ZrRu", "space_group": "Pm-3m", "share_of_atoms": 0.667, "formation_energy_eV_per_atom": -0.72, "structure_is_from": "the Materials Project"}, {"formula": "NbRu", "space_group": "Immm", "share_of_atoms": 0.333, "formation_energy_eV_per_atom": -0.309, "structure_is_by_analogy": true}], "energy_above_that_mixture_meV_per_atom": 38}, "notes_on_the_results": {"notes": ["No lower state came from starting with parallel or opposed spins."]}, "run_times": {"relaxation_and_ground_state": ["The learned potential PET-MAD, first guess at the structure, which DFT may not use (6 atoms): 15 s on 4 vCPUs (AMD EPYC).", "r²SCAN single point, 12 runs: from 8 s (6 atoms, 320 k-points, light settings) to 31 s (6 atoms, 320 k-points, spin-polarised, light settings) on 4 vCPUs (AMD EPYC), summing to 3.7 min.", "r²SCAN relaxation (6 atoms, 384 k-points, 5 steps): 16 s on 4 vCPUs (AMD EPYC).", "r²SCAN single point with band energies (6 atoms, 432 k-points, bands at 359 k-points): 8 s on 16 vCPUs (AMD EPYC).", "Together these used 19 vCPU-minutes."]}}